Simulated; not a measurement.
{"formula": "Au2InGeTe4", "space_group": "I-4", "property": "plasma frequency and Fermi velocity", "method": {"name": "r²SCAN+rVV10", "program": "The DFT code and BoltzTraP2 26.3.1", "known_error": "In our tests on 28 metals, its plasma frequencies missed the measured ones by 13% in the median and were mostly too high, most of all in the magnets Fe and FeSn, at 1.7 and 2.6 times the measured."}, "notes": ["BoltzTraP2 interpolated the bands from 130 irreducible k-points. The sums over the Fermi surface are at 300 K, without spin–orbit coupling. The plasma frequency is Drude's, unscreened. All electrons are taken to have one mean free path λ, which isn't calculated. Correlations that make electrons heavier are left out."], "structure": {"cell": {"a": 6.385, "c": 12.653}, "sites": [["Au", "2a", 0, 0, 0], ["Au", "2c", 0, 0.5, 0.25], ["In", "2b", 0, 0, 0.5], ["Ge", "2d", 0, 0.5, 0.75], ["Te", "8g", 0.2401, 0.2463, 0.1273]], "relaxed_in": "r²SCAN+rVV10", "starting_structure": "a calculated one from the Alexandria database"}, "values": {"plasma_frequency_eV": 2.07, "rms_fermi_velocity_1e5_m_per_s": 3.48, "resistivity_times_mean_free_path_1e-16_ohm_m2": 42.0, "lowest_plasma_frequency_eV": 1.44, "highest_plasma_frequency_eV": 2.33, "resistivity_times_mean_free_path_along_best_axis_1e-16_ohm_m2": 33.5, "resistivity_times_mean_free_path_along_worst_axis_1e-16_ohm_m2": 84.9}, "ground_state": {"method": "r²SCAN+rVV10", "program": "dft", "energy_above_hull_meV_per_atom": 133, "magnetic_order": "none"}, "notes_on_the_results": {"notes": ["The plasma frequency is 2.33 eV in the ab plane and 1.44 along c, with a root mean square of 2.07. On their own k-mesh, these sums have 0.44 states per eV and atom at the Fermi level.", "The resistivity times λ is 33.5 × 10⁻¹⁶ Ω m² in the ab plane and 84.9 along c, with a harmonic mean of 42.0."]}, "run_times": {"this_property": ["r²SCAN+rVV10 single point with band energies, 3 runs (8 atoms, 200 k-points): from 10 s (bands at 48 k-points) to 43 s (bands at 320 k-points) on 16 vCPUs (AMD EPYC), summing to 73 s.", "BoltzTraP2, band interpolation and Boltzmann transport, 2 runs (8 atoms, 4 bands): 2 s (48 irreducible k-points) and 2 s (130 irreducible k-points) on 4 vCPUs (Intel Xeon).", "Together these used 20 vCPU-minutes."]}}